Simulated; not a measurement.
{"formula": "Ga2O3", "space_group": "C2/m", "property": "the gap's shift by zero-point motion and by warming, and its slope", "method": {"name": "the gap with temperature, starting from the crystal as relaxed in r²SCAN", "program": "VASP 6.6.1; our DFT code; the learned potential PET-OMAD; the learned potential PET-MAD", "settings": {"functional": "r2SCAN"}, "run_in": "r²SCAN", "by_quantity": ["band gap: r²SCAN's gap plus its shift to 300 K, by r²SCAN's harmonic phonons, and in part a learned potential's expansion of a structure that it relaxed and DFT didn't", "slope of the gap with temperature, zero-point shift of the gap: r²SCAN's harmonic phonons, and in part a learned potential's expansion of a structure that it relaxed and DFT didn't"], "in_general": "Second-order perturbation theory (Allen, Heine and Cardona, non-adiabatic) shifts the ground state's band edges by PBEsol's or r²SCAN's harmonic phonons, corrected for long polar waves. Thermal expansion comes from a learned potential, which relaxes the crystal itself, and its effect from the ground state's method. Anharmonicity, spin–orbit coupling and excitons are omitted. PBE's zero-point shifts mostly lie within 25% of measured ones (Miglio and others, 2020), and slopes are usually too gentle. A run that names no functional takes r²SCAN where the tool allows that for the crystal, and otherwise PBEsol. In our tests on 15 crystals, r²SCAN's zero-point shifts were 40% over measured ones at the median. PBEsol's shifts are ABINIT's or Quantum ESPRESSO 7.5's, with our own pseudopotentials. r²SCAN's are VASP's, from displaced supercells. Our scripts join the sums and work out α, the expansion, supercells' force constants and, outside ABINIT, the longest waves."}, "values": {"zero-point_shift_of_the_gap_with_r²SCAN's_phonons_in_meV": -554, "shift_of_the_gap_at_300_K_from_the_static_crystal's_with_r²SCAN's_phonons_in_meV": -684, "change_of_the_gap_with_temperature_near_300_K_with_r²SCAN's_phonons_in_meV/K": -0.836, "change_of_the_gap_with_temperature_near_300_K_at_a_fixed_lattice_with_r²SCAN's_phonons_in_meV/K": -0.638, "zero-point_shift_of_the_gap_at_a_fixed_lattice_with_r²SCAN's_phonons_in_meV": -480, "shift_of_the_gap_at_300_K_at_a_fixed_lattice_with_r²SCAN's_phonons_in_meV": -579, "band_gap_at_300_K_with_r²SCAN's_phonons_in_eV": 2.34, "Fröhlich_coupling_α_of_the_more_strongly_coupled_carrier_with_r²SCAN's_phonons": 4.7}, "structure": {"cell": {"a": 12.257, "b": 3.039, "c": 5.808, "beta": 103.8}, "sites": [["Ga", "4i", 0.0905, 0, 0.2948], ["Ga", "4i", 0.3413, 0, 0.1855], ["O", "4i", 0.1642, 0, 0.6091], ["O", "4i", 0.1733, 0, 0.0635], ["O", "4i", 0.4963, 0, 0.7562]], "relaxed_in": "r²SCAN", "starting_structure": "a measured one from the Crystallography Open Database"}, "notes_on_the_results": {"notes": ["The gap with temperature, by the non-adiabatic theory of Allen, Heine and Cardona in VASP, with r²SCAN's electrons and harmonic phonons in the ground state's own cell. Relaxed again in this calculation, the atoms move by up to 0.01 Å. Between the ground state's band edges this calculation has a gap of 2.99 eV.", "At a fixed lattice, zero-point motion moves the valence edge (at a point near k = (1, 0.1, −0.5)) by +336 meV and the conduction edge (at Γ) by −143, and so the gap by −480. At 300 K these are +401, −178 and −579 meV.", "For comparison, the long-range field of polar phonons alone would bind a hole by 340 meV (α = 4.7, with ⟨√m⟩² = 3.9 electron masses), and an electron by 88 meV (α = 1.2, with ⟨√m⟩² = 0.26 electron masses). That is Fröhlich's αħω, with ε∞ = 3.8, ε₀ = 10.6 and a mean polar phonon of 73 meV. The Born charges and ε∞ are by perturbation theory in our DFT code, with r²SCAN.", "The phonons' mean energy is 50 meV. The atoms' root mean square displacements along one axis at 0 and 300 K are, in pm: O 5.2 and 7.2; Ga 3.6 and 6.3.", "The thermal expansion is by the quasi-harmonic approximation to first order, in the learned potential PET-OMAD, on a structure that the potential relaxed and DFT didn't. Put on the ground state's own cell, it changes the volume by +0.90% at 0 K and +1.29% at 300 K, by which temperature it has changed a by +0.47%, b by +0.42% and c by +0.39%. In r²SCAN that moves the gap by −74 and −105 meV, with a slope of −0.198 meV/K near 300 K. A second learned potential, PET-MAD, gives its own expansion, likewise of a structure that it relaxed, by which the gap in r²SCAN moves by −63 and −87 meV, with a slope of −0.153 meV/K. Such potentials' expansions are typically 10 to 20% off measurement, and they often err on which axis expands more.", "In all, the gap lies −554 meV from the static crystal's at 0 K, and −684 meV at 300 K. Near 300 K it changes by −0.836 meV/K: −0.638 by vibrations and −0.198 by expansion. With r²SCAN's static gap of 3.02 eV, that leaves 2.34 eV at 300 K.", "The phonons were calculated in one supercell, of 120 atoms and with one wave vector for its electrons, and interpolated to a mesh of 24×24×16, with a correction for longer polar waves. Halving that mesh moves the shifts at 0 and 300 K by 16 and 14 meV, and the slope by 0.00 meV/K. Another valley lies close to the valence edge, and may shift differently. The sum's broadening, of 20 meV, makes the polar phonons' part of the slope a tenth or two too steep."], "on_the_method": {"caveats": ["A second learned potential, PET-MAD, gives its own expansion, likewise of a structure that it relaxed, by which the gap in r²SCAN moves by −63 and −87 meV, with a slope of −0.153 meV/K. Such potentials' expansions are typically 10 to 20% off measurement, and they often err on which axis expands more."]}}, "run_times": {"this_calculation": ["Our DFT code, r²SCAN single point, 8 runs (10 atoms): from 4 s (96 k-points) to 28 s (405 k-points) on 4 vCPUs, summing to 90 s.", "Our DFT code, r²SCAN DFPT permittivity and Born charges with their ground state (10 atoms, 96 k-points, 10×10×10 k-mesh for the field's response in a reduced basis): 2.6 min on 16 vCPUs (AMD EPYC).", "The learned potential PET-OMAD, relaxation, and quasi-harmonic phonons in supercells (10-atom unit cell): 6.7 min on 4 vCPUs (AMD EPYC).", "Our DFT code, r²SCAN single point with band energies, 9 runs (10 atoms, 96 k-points): from 4 s (bands at 13 k-points) to 18 s (bands at 87 k-points) on 4 vCPUs, summing to 77 s.", "The learned potential PET-MAD, relaxation, and quasi-harmonic phonons in supercells (10-atom unit cell): 7.6 min on 4 vCPUs (AMD EPYC)."]}}